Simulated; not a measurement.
{"formula": "TaNiIr2", "space_group": "P4/mmm", "property": "optical response and colour of a metal", "method": {"name": "r²SCAN", "program": "dft", "known_error": "In our tests on 21 metals, its reflectance near 633 nm missed the measured one by 4 percentage points in the median, but by 19 to 28 in copper, TiN and AuAl₂, and in an earlier test by 38 in VN."}, "notes": ["The spectrum is that of independent particles, without local fields or spin–orbit coupling. The free electrons' damping isn't calculated, but taken as 0.1 eV. The transitions between bands are smeared by 0.1 eV, and their lifetimes, which would smooth peaks and dips, are left out.", "A reflectance is a flat surface's at normal incidence, and the colour is that of its mirror reflection in daylight. They and ε are means over polarisations. The film is free-standing and has that mean ε, and the sunlight is AM1.5G. The sphere is far smaller than the wavelength, and a value for a range is a mean over photon energy.", "These are the figures of the magnetic order that is given, and can change much with that order. The plasma energy and colour can be far off if the moments are false.", "The lowest plasmon is taken as the first energy at which ε₁ rises through zero with an ε₂ under 2, or under 5 if that zero is sharp. The strongest peak of energy loss can lie far higher. Over 8 eV ε₁ often grazes zero, so the plasmon can be many eV wide, and another zero could have counted. Its energy hasn't been tested against measurement.", "The remaining notes are on the crystal's structure and ground state.", "r²SCAN can give a metal moments that are too large, or that the real one lacks, and can choose the wrong order."], "structure": {"cell": {"a": 3.893, "c": 3.709}, "sites": [["Ta", "1a", 0, 0, 0], ["Ni", "1c", 0.5, 0.5, 0], ["Ir", "2e", 0, 0.5, 0.5]], "relaxed_in": "r²SCAN", "starting_structure": "a calculated one from the Alexandria database"}, "values": {"unscreened_plasma_energy_of_free_electrons_eV": 4.16, "least_unscreened_plasma_energy_over_polarisations_eV": 3.59, "polarisation_of_plasmon_and_onset": "across c", "lowest_plasmon_eV": 15.12, "interband_onset_eV": null, "reflectance_percent": {"450 nm": 64, "550 nm": 59, "633 nm": 59, "650 nm": 58}, "permittivity_at_633_nm": {"ε1": 22, "ε2": 37}, "interband_ε2": {"0.5 eV": 24, "0.75 eV": 29, "1 eV": 26, "1.25 eV": 28, "1.5 eV": 31, "2 eV": 37, "3 eV": 28, "5 eV": 11}, "colour_CIELAB": {"L*": 82, "a*": 1, "b*": -3, "C*": 3}, "sunlight_absorbed_by_an_opaque_piece_percent": 41, "daylight_through_a_10_nm_film_percent": 10, "width_of_hyperbolic_range_eV": 0.0, "absorption_of_a_small_sphere_in_water_um2_per_um3": {"400 to 700 nm": 6.4, "700 to 1350 nm": 2.9}, "mean_interband_ε2_from_800_to_2500_nm": 28}, "ground_state": {"method": "r²SCAN", "program": "dft", "energy_above_hull_meV_per_atom": 38, "magnetic_order": "ferromagnetic"}, "notes_on_the_results": {"notes": ["The free electrons' plasma energy is 4.16 eV (4.4 across c and 3.6 along c). The plasmon is given for light polarised across c, where the crystal conducts best. That polarisation's ε₁ first rises through zero at 0.66 eV, but with an ε₂ of 39 that is too damped to count as a plasmon. The lowest zero that is sharp, or has little loss, is the plasmon at 15.12 eV.", "Up to 8 eV, the mean ε₂ of the transitions between bands has a local peak of 43 at 2.6 eV. For light polarised across c, the ε₂ of the transitions between bands is already over 1 at 0.3 eV, the lowest energy that is looked at, so no onset is given. A clear window, in which it stays under 1 just above the plasmon, is looked for only where the plasmon lies under 5 eV.", "At 633 nm, depending on the polarisation, it reflects 57% across c and 61% along c, a contrast of 4 points.", "The absorption of a small sphere of it in water has no strong, clear peak between 0.5 and 5 eV, but rises to 41 μm² per μm³ by 5 eV. The sphere's plasmon needs ε₁ near −3.5 and a small ε₂.", "From 2.63 eV to 3.60 eV, ε₁ is negative for one polarisation and positive for another, and that is the widest of several such stretches. But to count as hyperbolic it has to be larger in size than ε₂ in both, and no such range is 0.05 eV wide. Within that stretch it comes nearest at 2.69 eV, where ε is 3.8 + 34i across c and −7.1 + 55i along c."]}, "run_times": {"this_property": ["r²SCAN single point with independent-particle optics (4 atoms, 3,718 k-points, 1,859-point k-mesh for the optics, 73 bands, k·p interpolation between the k-points, spin-polarised): 98 s on 4 vCPUs (AMD EPYC)."]}}